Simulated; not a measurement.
{"subject": "A step of wet etching: the Si–Ge bond of Si(GeH₃)(OH)₂–GeH₃, attacked in water by water, helped by F⁻, with 3 further water molecules", "context": "The cluster is a free molecule that stands for one site of SiGe, with no lattice to hold it. The etchant is met in ammonium fluoride. Clusters and etchants are crossed systematically, so this needn't be a workable etch, and one step's rate isn't a film's etch rate.", "cluster_smiles": "O[Si:1](O)([GeH3])[GeH3:2]", "etchant_smiles": "[OH2:3].[F-]", "numbered_atoms": "1 is the centre, 2 leaves it, and 3 or an atom like it attacks. Protons on N, O, S and halogens are free to move, so the names are of the starting forms.", "total_charge": -1, "method": {"search": "A learned potential (OrbMol-v2), with a correction for the solvent that we fitted to DFT, searched at random for the complexes, intermediates and saddles, with protons passing directly or by way of the other molecules. It kept only paths on which the named etchant breaks the named bond, though a water may bind the centre too, and which leave the cluster's other bonds whole. So an attack by another of the molecules, on another bond or on a capping group may be faster. Most of that search ran on a quicker network that we taught to copy the potential, which then refined the lowest. All structures are closed shells, so no path by way of radicals, or of the solid's own electrons and holes, was searched.", "structures_and_vibrations": "B3LYP-D4 in PySCF, in a C-PCM continuum of water with SMD's radii (but at least 2 Å for metals), then converged the lowest candidates, followed each saddle downhill to both its ends by relaxations in short steps, and gave the vibrations, by differences of its forces. Its basis is def2-SVP on H to F, and def2-TZVP on heavier atoms without the main groups' f functions, with diffuse functions on N, chalcogens and halogens. Every structure, vibration and energy here is from DFT or beyond. ", "energies": "Final energies are single points by PySCF, in the def2-TZVPD basis with density fitting, in SMD's continuum of water at 25 °C, with SMD18's radii for Br and I and at least 2 Å for each metal. Elements past Kr have def2's scalar-relativistic core potentials, and there is no other relativity, no spin–orbit coupling and no counterpoise correction. The second continuum is C-PCM, with 1.2 times the van der Waals radii (1.32 Å for H, and at least 2.4 Å for metals) and no surface tensions. The values in a vacuum are on the same structures. There most ions with two or more negative charges don't bind their last electrons, which only the basis holds in. CCSD(T) is a composite estimate of its basis limit in a vacuum, with ωB97M-V's solvation energy added: Hartree–Fock in quadruple zeta, MP2's correlation extrapolated from triple and quadruple zeta (both by PySCF), and Psi4's DLPNO-CCSD(T) less its local MP2 in triple zeta, with its normal cut-offs, but for a tight one on pairs and looser ones on triples. The bases are jun-cc-pV(n+d)Z for H, B to F and Al to Cl, cc-pwCVnZ for the d block, and aug-cc-pwCVnZ less its highest diffuse shell for the heavier p block, with core potentials from Cu on. The d block's outer cores and the heavier p block's d shells are correlated, and other cores are frozen. On 14 small reactions of ours, the local approximation was 0.014 eV (0.6% of their mean size) from canonical CCSD(T) on average, and at most 0.04 eV (3%), and bound every complex a little too weakly.", "charges_and_bond_orders": "Charges, Wiberg's bond orders (both in intrinsic atomic orbitals) and frontier levels are ωB97M-V's in SMD. Atoms are numbered by their lines in that point's own structure, and angles are in degrees.", "free_energies": "A free energy adds to each method's energy the zero-point and thermal terms of a rigid rotor and harmonic oscillator, with Grimme's free-rotor entropy for soft modes, at 1 mol/L. Each state is the lowest arrangement that was found for it, with no symmetry number or entropy of conformers, so values are for one bond. Changes of conformer and of hydrogen bonds, the moves of protons away from an intermediate's centre or within the reactants' and products' complexes, and a metal's uptake of water are all taken to be fast.", "barriers_and_rates": "The barrier is the largest rise in free energy along the path, from the separate reactants, their complex, or any intermediate that is reached before that rise's top. B3LYP-D4, with estimated thermal terms, judges which minima off the path are so reached. But where such a minimum seemed deep enough to raise the barrier, and its way in lay within about 30 kJ/mol of that top, ωB97M-V at 25 °C settles it for all methods. Every method's barrier is along the path that is lowest by ωB97M-V, which needn't be its own lowest. Rates are Eyring's, with no tunnelling or recrossing. The continuum is that of pure water at 25 °C at every temperature, which is a rough stand-in for a hot or concentrated bath, and its own entropy is counted in the energy. Bringing molecules together costs a gas's entropy here, so a barrier from the separate reactants probably grows too fast with temperature, by roughly 15 kJ/mol in 100 K, and these rates give no reliable activation energy."}, "known_errors": "These calculations missed their check against measurements, in every method. On 31 measured rates of molecules in water, ωB97M-V's barriers are 13 kJ/mol (17%) off on average, which is over a hundredfold in rate. It orders 49 of 53 clearly different pairs of molecules' rates rightly, but its differences are about as far off as the measured ones are large. Against 19 etch rates of Si, Ge and their compounds, each taken as one site's barrier, it's 27 kJ/mol (30%) off, and orders only 16 of 21 clear pairs rightly, so it doesn't predict selectivities. Its 22 activation energies are 30 kJ/mol (51%) too low on average. No molecule tested an oxidation, fluoride's attack on Si, or any bond of Si or Ge but Si–O, and nothing tested HfO₂, ZrO₂, a low-k film or any III–V compound but AlN. For bonds of Ge, ωB97M-V rightly makes SiGe slower than Si in TMAH, but with a barrier 40 kJ/mol (46%) too high. That of Ge in H₂O₂ is 57 (83%) too high, which wrongly makes it slower than Si there, though it really etches far faster. Water's own path also runs in such a bath, so a barrier above water's doesn't mean that this etchant slows the step. In our own tests, three new searches in place of the one, with an earlier and less thorough way of following them up, moved 102 barriers by 4 kJ/mol (6%) on average, 13 of them by over 10, and by at most 26. Converging and vibrating the structures again in a triple-zeta basis on every atom moved 21 smaller cases' barriers by 1.2 kJ/mol (1.4%) on average, and by at most 4. The forces leave out the grid's response. Adding it, on a finer grid, moved 34 structures' free energies by 0.3 kJ/mol on average (0.4% of a typical barrier), and by at most 3.", "separate_reactants": {"about": "The zero of every level is the cluster alone at 1 mol/L, and the etchant together with its waters at 1 mol/L, each in the continuum. The etchant's waters are arranged as in a further search, for forms with fewer hydrogen bonds, whose softer vibrations lower the free energy. ", "cluster": {"centre": "Si2", "centre's_charge": 1.14, "centre's_neighbours": [{"atoms": "Si2–Ge5", "group": "GeH₃, which leaves", "length_ang": 2.399, "bond_order": 0.91, "charge": 0.15}, {"atoms": "Si2–O1", "group": "OH", "length_ang": 1.664, "bond_order": 0.75, "charge": -0.91, "hydrogen_bonds_accepted": 0, "angle_from_the_leaving_atom": 110}, {"atoms": "Si2–O3", "group": "OH", "length_ang": 1.664, "bond_order": 0.75, "charge": -0.91, "hydrogen_bonds_accepted": 0, "angle_from_the_leaving_atom": 110}, {"atoms": "Si2–Ge4", "group": "GeH₃", "length_ang": 2.386, "bond_order": 0.94, "charge": 0.19, "angle_from_the_leaving_atom": 115}], "highest_filled_eV": -9.09, "lowest_empty_eV": 0.843}, "etchant_with_its_waters": {"molecules": "F⁻ + 4 H₂O", "highest_filled_eV": -11.175, "imaginary_modes_counted_as_real_per_cm": ["52i", "10i"]}}, "mechanism": "direct: no adduct of the new group was found to lie on the path", "lowest_path_found": [{"point": "the reactants' complex", "molecules": "Ge₂SiH₈O₂ + F⁻ + 4 H₂O", "free_energy_at_25_C_kJ_per_mol": {"ωB97M-V": 32.3, "PBE0-D3(BJ)": 24.6, "r²SCAN-D4": 19.3, "LC-ωPBE-D3(BJ)": 37.4, "ωB97M-V in C-PCM": 22.7}, "energy_without_thermal_terms_by_ωB97M-V_kJ_per_mol": -58.0, "centre": "Si2", "centre's_charge": 1.14, "centre's_neighbours": [{"atoms": "Si2–Ge5", "group": "GeH₃, which leaves", "length_ang": 2.406, "bond_order": 0.89, "charge": 0.14}, {"atoms": "Si2–O1", "group": "OH", "length_ang": 1.652, "bond_order": 0.77, "charge": -0.91, "hydrogen_bonds_accepted": 1, "angle_from_the_leaving_atom": 110}, {"atoms": "Si2–O3", "group": "OH", "length_ang": 1.65, "bond_order": 0.78, "charge": -0.94, "hydrogen_bonds_accepted": 0, "angle_from_the_leaving_atom": 111}, {"atoms": "Si2–Ge4", "group": "GeH₃", "length_ang": 2.392, "bond_order": 0.93, "charge": 0.18, "angle_from_the_leaving_atom": 111}]}, {"point": "saddle 1", "what": "Between the two ends of its descents, Si2–O9 forms, Si2–Ge5 breaks and H23 moves from O9 to F7.", "unstable_mode_per_cm": "98i", "that_mode_mostly_changes": ["Si2–Ge5"], "free_energy_at_25_C_kJ_per_mol": {"ωB97M-V": 75.8, "PBE0-D3(BJ)": 78.4, "r²SCAN-D4": 68.5, "LC-ωPBE-D3(BJ)": 97.5, "ωB97M-V in C-PCM": 63.3}, "energy_without_thermal_terms_by_ωB97M-V_kJ_per_mol": 0.3, "centre": "Si2", "centre's_charge": 1.42, "centre's_neighbours": [{"atoms": "Si2–Ge5", "group": "GeH₃, which leaves", "length_ang": 2.976, "bond_order": 0.36, "charge": -0.27}, {"atoms": "Si2–O1", "group": "OH", "length_ang": 1.676, "bond_order": 0.7, "charge": -0.87, "hydrogen_bonds_accepted": 1, "angle_from_the_leaving_atom": 85}, {"atoms": "Si2–O3", "group": "OH", "length_ang": 1.647, "bond_order": 0.76, "charge": -0.92, "hydrogen_bonds_accepted": 0, "angle_from_the_leaving_atom": 85}, {"atoms": "Si2–Ge4", "group": "GeH₃", "length_ang": 2.379, "bond_order": 0.9, "charge": 0.15, "angle_from_the_leaving_atom": 83}, {"atoms": "Si2–O9", "group": "OH", "length_ang": 1.755, "bond_order": 0.55, "charge": -0.82, "hydrogen_bonds_accepted": 1, "angle_from_the_leaving_atom": 178}], "other_changing_bonds": [{"atoms": "F7–H23", "length_ang": 1.04, "bond_order": 0.52}, {"atoms": "O9–H23", "length_ang": 1.357, "bond_order": 0.29}]}, {"point": "intermediate 1", "what": "an intermediate with the bond broken and a new group on the centre", "molecules": "GeSiH₆O₃ + GeH₃⁻ + F⁻ + H₃O⁺ + 2 H₂O", "free_energy_at_25_C_kJ_per_mol": {"ωB97M-V": 44.7, "PBE0-D3(BJ)": 41.0, "r²SCAN-D4": 28.0, "LC-ωPBE-D3(BJ)": 67.4, "ωB97M-V in C-PCM": 34.1}, "energy_without_thermal_terms_by_ωB97M-V_kJ_per_mol": -37.4, "centre": "Si2", "centre's_charge": 1.55, "centre's_neighbours": [{"atoms": "Si2–Ge5", "group": "GeH₃, which leaves", "length_ang": 4.453, "bond_order": 0, "charge": -0.34}, {"atoms": "Si2–O1", "group": "OH", "length_ang": 1.635, "bond_order": 0.8, "charge": -0.94, "hydrogen_bonds_accepted": 0, "angle_from_the_leaving_atom": 79}, {"atoms": "Si2–O3", "group": "OH", "length_ang": 1.646, "bond_order": 0.76, "charge": -0.91, "hydrogen_bonds_accepted": 0, "angle_from_the_leaving_atom": 54}, {"atoms": "Si2–Ge4", "group": "GeH₃", "length_ang": 2.378, "bond_order": 0.91, "charge": 0.15, "angle_from_the_leaving_atom": 160}, {"atoms": "Si2–O10", "group": "OH", "length_ang": 1.66, "bond_order": 0.7, "charge": -0.9, "hydrogen_bonds_accepted": 1, "angle_from_the_leaving_atom": 81}]}, {"point": "saddle 2", "what": "Between the two ends of its descents, H21 moves from O8 to Ge5.", "unstable_mode_per_cm": "932i", "that_mode_mostly_changes": ["O8–H21", "Ge5–H21"], "free_energy_at_25_C_kJ_per_mol": {"ωB97M-V": 47.5, "PBE0-D3(BJ)": 41.8, "r²SCAN-D4": 25.5, "LC-ωPBE-D3(BJ)": 64.5, "ωB97M-V in C-PCM": 35.2}, "energy_without_thermal_terms_by_ωB97M-V_kJ_per_mol": -29.7, "centre": "Si2", "centre's_charge": 1.55, "centre's_neighbours": [{"atoms": "Si2–Ge5", "group": "GeH₃, which leaves", "length_ang": 4.421, "bond_order": 0, "charge": -0.16}, {"atoms": "Si2–O1", "group": "OH", "length_ang": 1.634, "bond_order": 0.8, "charge": -0.94, "hydrogen_bonds_accepted": 0, "angle_from_the_leaving_atom": 78}, {"atoms": "Si2–O3", "group": "OH", "length_ang": 1.649, "bond_order": 0.76, "charge": -0.91, "hydrogen_bonds_accepted": 0, "angle_from_the_leaving_atom": 56}, {"atoms": "Si2–Ge4", "group": "GeH₃", "length_ang": 2.379, "bond_order": 0.91, "charge": 0.15, "angle_from_the_leaving_atom": 161}, {"atoms": "Si2–O10", "group": "OH", "length_ang": 1.655, "bond_order": 0.72, "charge": -0.91, "hydrogen_bonds_accepted": 1, "angle_from_the_leaving_atom": 81}], "other_changing_bonds": [{"atoms": "Ge5–H21", "length_ang": 1.908, "bond_order": 0.48}, {"atoms": "O8–H21", "length_ang": 1.193, "bond_order": 0.44}]}, {"point": "the products' complex", "molecules": "GeSiH₆O₃ + GeH₄ + F⁻ + 3 H₂O", "free_energy_at_25_C_kJ_per_mol": {"ωB97M-V": -68.8, "PBE0-D3(BJ)": -57.1, "r²SCAN-D4": -71.8, "LC-ωPBE-D3(BJ)": -59.1, "ωB97M-V in C-PCM": -79.5}, "energy_without_thermal_terms_by_ωB97M-V_kJ_per_mol": -142.6, "centre": "Si2", "centre's_charge": 1.55, "centre's_neighbours": [{"atoms": "Si2–Ge5", "group": "GeH₄, which leaves", "length_ang": 4.385, "bond_order": 0, "charge": 0.38}, {"atoms": "Si2–O1", "group": "OH", "length_ang": 1.648, "bond_order": 0.74, "charge": -0.95, "hydrogen_bonds_accepted": 0}, {"atoms": "Si2–O3", "group": "OH", "length_ang": 1.649, "bond_order": 0.76, "charge": -0.94, "hydrogen_bonds_accepted": 0}, {"atoms": "Si2–Ge4", "group": "GeH₃", "length_ang": 2.382, "bond_order": 0.9, "charge": 0.13}, {"atoms": "Si2–O10", "group": "OH", "length_ang": 1.639, "bond_order": 0.78, "charge": -0.95, "hydrogen_bonds_accepted": 0}], "imaginary_modes_counted_as_real_per_cm": ["10i"]}], "barrier": {"at_25_C_kJ_per_mol": {"ωB97M-V": 75.8, "PBE0-D3(BJ)": 78.4, "r²SCAN-D4": 68.5, "LC-ωPBE-D3(BJ)": 97.5, "ωB97M-V in C-PCM": 63.3}, "range_over_the_methods_kJ_per_mol": 34.2, "that_range_as_percent_of_ωB97M-V's_barrier": 45, "by_ωB97M-V_it_runs": "from the separate reactants to saddle 1", "its_parts_by_ωB97M-V_kJ_per_mol": {"energy_in_a_vacuum": -83.8, "the_continuum": 84.1, "zero_point_energy": 7.0, "thermal_enthalpy": -6.6, "minus_T_times_entropy": 75.1}, "the_same_rise_by_the_structures'_B3LYP-D4_kJ_per_mol": 93.1}, "rates": [{"celsius": 25, "barrier_by_ωB97M-V_kJ_per_mol": 75.8, "log10_of_the_rate_per_second_with_1_mol_per_L_of_etchant": {"ωB97M-V": -0.5, "PBE0-D3(BJ)": -0.9, "r²SCAN-D4": 0.8, "LC-ωPBE-D3(BJ)": -4.3, "ωB97M-V in C-PCM": 1.7}, "log10_of_the_dilute_rate_constant_from_the_separate_reactants_by_ωB97M-V_L_per_mol_s": -0.5}, {"celsius": 80, "barrier_by_ωB97M-V_kJ_per_mol": 88.8, "log10_of_the_rate_per_second_with_1_mol_per_L_of_etchant": {"ωB97M-V": -0.3, "PBE0-D3(BJ)": -0.7, "r²SCAN-D4": 0.8, "LC-ωPBE-D3(BJ)": -3.5, "ωB97M-V in C-PCM": 1.6}}], "another_path": {"mechanism": "associative: the centre takes a new group, and the bond breaks afterwards", "points": ["the reactants' complex", {"point": "saddle 3", "what": "Between the two ends of its descents, Si2–O6 forms and H20 moves from O6 to F7.", "unstable_mode_per_cm": "97i", "that_mode_mostly_changes": ["F7–H20", "Si2–O6", "O6–H20"], "free_energy_at_25_C_kJ_per_mol": {"ωB97M-V": 77.8, "PBE0-D3(BJ)": 75.9, "r²SCAN-D4": 68.7, "LC-ωPBE-D3(BJ)": 85.2, "ωB97M-V in C-PCM": 65.5}, "energy_without_thermal_terms_by_ωB97M-V_kJ_per_mol": -5.0, "centre": "Si2", "centre's_charge": 1.22, "centre's_neighbours": [{"atoms": "Si2–Ge5", "group": "GeH₃, which leaves", "length_ang": 2.414, "bond_order": 0.87, "charge": 0.13}, {"atoms": "Si2–O1", "group": "OH", "length_ang": 1.694, "bond_order": 0.69, "charge": -0.87, "hydrogen_bonds_accepted": 1, "angle_from_the_leaving_atom": 120}, {"atoms": "Si2–O3", "group": "OH", "length_ang": 1.69, "bond_order": 0.69, "charge": -0.88, "hydrogen_bonds_accepted": 1, "angle_from_the_leaving_atom": 121}, {"atoms": "Si2–Ge4", "group": "GeH₃", "length_ang": 2.471, "bond_order": 0.79, "charge": 0.05, "angle_from_the_leaving_atom": 96}, {"atoms": "Si2–O6", "group": "OH₂", "length_ang": 1.97, "bond_order": 0.37, "charge": -0.77, "hydrogen_bonds_accepted": 0, "angle_from_the_leaving_atom": 87}], "other_changing_bonds": [{"atoms": "O6–H20", "length_ang": 1.141, "bond_order": 0.49}, {"atoms": "F7–H20", "length_ang": 1.216, "bond_order": 0.34}]}, {"point": "intermediate 2", "what": "an adduct", "molecules": "Ge₂SiH₉O₃⁻ + HF + 3 H₂O", "free_energy_at_25_C_kJ_per_mol": {"ωB97M-V": 73.5, "PBE0-D3(BJ)": 71.2, "r²SCAN-D4": 64.2, "LC-ωPBE-D3(BJ)": 82.9, "ωB97M-V in C-PCM": 58.8}, "energy_without_thermal_terms_by_ωB97M-V_kJ_per_mol": -8.2, "centre": "Si2", "centre's_charge": 1.25, "centre's_neighbours": [{"atoms": "Si2–Ge5", "group": "GeH₃, which leaves", "length_ang": 2.422, "bond_order": 0.86, "charge": 0.12}, {"atoms": "Si2–O1", "group": "OH", "length_ang": 1.702, "bond_order": 0.67, "charge": -0.87, "hydrogen_bonds_accepted": 1, "angle_from_the_leaving_atom": 120}, {"atoms": "Si2–O3", "group": "OH", "length_ang": 1.697, "bond_order": 0.68, "charge": -0.88, "hydrogen_bonds_accepted": 1, "angle_from_the_leaving_atom": 121}, {"atoms": "Si2–Ge4", "group": "GeH₃", "length_ang": 2.498, "bond_order": 0.75, "charge": 0.02, "angle_from_the_leaving_atom": 93}, {"atoms": "Si2–O6", "group": "OH", "length_ang": 1.872, "bond_order": 0.45, "charge": -0.81, "hydrogen_bonds_accepted": 1, "angle_from_the_leaving_atom": 90}]}, {"point": "saddle 4", "what": "Between the two ends of its descents, Si2–Ge5 breaks.", "unstable_mode_per_cm": "38i", "that_mode_mostly_changes": ["Si2–Ge5"], "free_energy_at_25_C_kJ_per_mol": {"ωB97M-V": 76.2, "PBE0-D3(BJ)": 75.1, "r²SCAN-D4": 66.2, "LC-ωPBE-D3(BJ)": 95.0, "ωB97M-V in C-PCM": 62.9}, "energy_without_thermal_terms_by_ωB97M-V_kJ_per_mol": -10.5, "centre": "Si2", "centre's_charge": 1.41, "centre's_neighbours": [{"atoms": "Si2–Ge5", "group": "GeH₃, which leaves", "length_ang": 2.872, "bond_order": 0.43, "charge": -0.22}, {"atoms": "Si2–O1", "group": "OH", "length_ang": 1.685, "bond_order": 0.68, "charge": -0.89, "hydrogen_bonds_accepted": 1, "angle_from_the_leaving_atom": 81}, {"atoms": "Si2–O3", "group": "OH", "length_ang": 1.676, "bond_order": 0.72, "charge": -0.9, "hydrogen_bonds_accepted": 0, "angle_from_the_leaving_atom": 87}, {"atoms": "Si2–Ge4", "group": "GeH₃", "length_ang": 2.387, "bond_order": 0.88, "charge": 0.12, "angle_from_the_leaving_atom": 84}, {"atoms": "Si2–O9", "group": "OH", "length_ang": 1.731, "bond_order": 0.6, "charge": -0.89, "hydrogen_bonds_accepted": 1, "angle_from_the_leaving_atom": 178}]}, "intermediate 1", "saddle 2", "the products' complex"], "barrier_at_25_C_kJ_per_mol": {"ωB97M-V": 77.8, "PBE0-D3(BJ)": 75.9, "r²SCAN-D4": 68.7, "LC-ωPBE-D3(BJ)": 95.0, "ωB97M-V in C-PCM": 65.5}}, "net_reaction": {"about": "That bond's reaction with the neutral reagent, between separate molecules in the continuum with no explicit water, each at 1 mol/L but for water, which is pure. Against eight measured equilibria, ωB97M-V's net reactions are 28 kJ/mol (109%) too favourable for the four in which HF replaces a borate's OH, and 6 (47%) off on average for the rest.", "smiles": "O + O[Si](O)([GeH3])[GeH3] >> O[Si](O)(O)[GeH3] + [GeH4]", "free_energy_at_25_C_kJ_per_mol": {"ωB97M-V": -110.1, "PBE0-D3(BJ)": -94.5, "r²SCAN-D4": -108.8, "LC-ωPBE-D3(BJ)": -100.9, "CCSD(T)": -106.2, "ωB97M-V in C-PCM": -114.1}, "energy_without_thermal_terms_by_ωB97M-V_kJ_per_mol": -93.9}, "other_saddles_or_held_points": {"about": "These are the structures' own B3LYP-D4 energies, with no thermal terms, above the reactants' complex. None is on the paths above.", "list": [{"between": ["intermediate 1", "an adduct"], "is_a_saddle": true, "energy_kJ_per_mol": 67.0, "changing_bonds_ang": ["O–H 1.31", "Si–Ge 2.92", "F–H 1.06"]}]}, "starts_in_the_search": 9284, "series": ["Si–GeH₃, with OH or GeH₃ on the centre, in which what changes is the number of GeH₃ groups on the centre", "Si(GeH₃)–GeH₃, with H or OH on the centre, in which what changes is the number of OH groups on the centre", "Si(GeH₃)–GeH₃, with OH or F on the centre, in which what changes is the number of F groups on the centre", "M(OH)₂ with two M′H₃ groups, one of which leaves, in which what changes is the elements M and M′", "Si(GeH₃)(OH)₂–GeH₃ with each etchant"], "structures_ang": {"the separate cluster": ["O -1.335 -1.035 1.150", "Si -0.541 0.064 0.185", "O -1.574 1.255 -0.349", "Ge 1.015 1.164 1.622", "Ge 0.428 -1.064 -1.697", "H -1.884 -1.717 0.731", "H -2.167 1.060 -1.092", "H 0.290 1.842 2.804", "H 2.030 0.153 2.190", "H 1.793 2.245 0.845", "H 1.190 -0.071 -2.600", "H 1.421 -2.152 -1.238", "H -0.665 -1.744 -2.552"], "the reactants' complex": ["O -0.729 -0.618 0.815", "Si 0.499 -1.204 -0.120", "O 0.509 -0.523 -1.623", "Ge 0.067 -3.535 -0.438", "Ge 2.612 -0.877 0.984", "O -3.123 -0.361 -0.549", "F -0.647 1.733 1.658", "O -2.209 2.320 -0.417", "O 0.211 2.126 -1.791", "O 1.415 2.893 0.588", "H -0.668 0.331 1.192", "H 0.437 0.474 -1.702", "H -1.347 -3.773 -1.017", "H 1.086 -4.170 -1.409", "H 0.162 -4.302 0.899", "H 3.682 -1.818 0.381", "H 2.522 -1.201 2.493", "H 3.170 0.560 0.858", "H -2.320 -0.557 -0.011", "H -3.871 -0.567 0.032", "H -1.675 2.174 0.405", "H -2.661 1.458 -0.545", "H 0.757 2.457 -1.038", "H -0.710 2.220 -1.447", "H 0.655 2.446 1.060", "H 2.176 2.313 0.742"], "saddle 1": ["O -0.218 1.152 -0.607", "Si -0.861 -0.372 -0.338", "O -0.048 -1.390 0.671", "Ge -2.442 -1.252 -1.883", "Ge 1.082 -1.279 -2.402", "O 1.886 1.059 2.445", "F -0.899 1.044 2.890", "O -0.563 3.352 1.077", "O -1.954 0.160 0.928", "O 2.633 -1.063 0.854", "H 0.455 1.186 -1.304", "H 0.941 -1.394 0.632", "H -2.379 -0.457 -3.205", "H -3.920 -1.222 -1.400", "H -2.097 -2.720 -2.212", "H 1.016 -1.136 -3.984", "H 1.361 -2.841 -2.348", "H 2.596 -0.806 -2.224", "H 2.306 1.070 3.318", "H 0.925 1.022 2.628", "H -0.430 2.623 0.432", "H -0.691 2.877 1.915", "H -1.383 0.656 2.055", "H -2.699 0.717 0.653", "H 2.928 -0.720 -0.004", "H 2.455 -0.265 1.411"], "intermediate 1": ["O 0.027 1.708 0.721", "Si -1.349 0.871 0.440", "O -1.730 -0.181 1.647", "Ge -3.152 2.411 0.270", "Ge 1.295 -2.326 2.059", "O 0.354 0.962 -2.871", "F 2.176 -0.777 -2.002", "O 0.460 -2.128 -1.050", "O 2.429 0.642 0.258", "O -1.183 -0.037 -0.940", "H 0.922 1.296 0.539", "H -1.031 -0.754 2.027", "H -2.961 3.337 -0.950", "H -4.496 1.673 0.094", "H -3.260 3.299 1.527", "H 1.709 -3.384 3.173", "H 2.442 -1.266 2.420", "H 0.183 -1.601 2.964", "H 0.088 0.754 -3.780", "H 1.100 0.344 -2.667", "H 0.744 -2.334 -0.079", "H 1.283 -1.553 -1.500", "H 2.543 -0.029 0.955", "H 2.397 0.125 -0.584", "H -0.716 0.397 -1.711", "H -0.275 -1.450 -0.962"], "saddle 2": ["O 0.011 1.699 0.727", "Si -1.372 0.878 0.435", "O -1.782 -0.155 1.652", "Ge -3.154 2.443 0.259", "Ge 1.290 -2.273 2.025", "O 0.336 0.907 -2.871", "F 2.218 -0.678 -2.000", "O 0.510 -2.147 -0.969", "O 2.431 0.717 0.207", "O -1.214 -0.042 -0.932", "H 0.909 1.302 0.522", "H -1.105 -0.760 2.013", "H -2.947 3.368 -0.959", "H -4.509 1.727 0.079", "H -3.255 3.334 1.515", "H 1.661 -3.550 2.872", "H 2.478 -1.322 2.460", "H 0.172 -1.673 2.981", "H 0.078 0.657 -3.771", "H 1.104 0.316 -2.638", "H 0.834 -2.271 0.172", "H 1.263 -1.595 -1.415", "H 2.620 0.068 0.905", "H 2.399 0.184 -0.634", "H -0.728 0.367 -1.707", "H -0.247 -1.504 -0.926"], "the products' complex": ["O -0.755 1.209 1.252", "Si -1.511 0.356 0.063", "O -2.842 -0.345 0.737", "Ge -2.293 1.774 -1.684", "Ge 1.851 0.884 -2.702", "O -1.985 -2.344 2.375", "F 0.238 -2.553 1.064", "O 2.318 -1.393 2.045", "O 1.933 1.200 1.343", "O -0.494 -0.755 -0.584", "H 2.263 1.324 0.440", "H -2.642 -1.064 1.394", "H -1.219 2.792 -2.122", "H -2.707 0.971 -2.937", "H -3.530 2.581 -1.230", "H 1.539 1.926 -1.616", "H 2.838 1.493 -3.717", "H 0.554 0.490 -3.425", "H -1.095 -2.474 1.939", "H -1.788 -2.030 3.271", "H 3.095 -1.807 1.641", "H 2.135 0.252 1.565", "H 2.490 -0.358 -2.057", "H 0.241 1.240 1.252", "H -0.166 -1.486 0.029", "H 1.530 -1.883 1.666"], "saddle 3": ["O -0.293 -0.984 -1.053", "Si -0.227 0.676 -0.721", "O 0.257 1.184 0.817", "Ge -2.600 0.708 -0.032", "Ge -0.482 2.269 -2.516", "O 1.697 0.641 -1.142", "F 3.156 -0.802 0.018", "O -0.129 -0.785 2.800", "O 2.598 -1.474 2.552", "O -1.110 -2.681 0.983", "H 0.516 -1.370 -1.426", "H 1.195 1.416 0.908", "H -3.150 2.152 0.185", "H -2.968 -0.029 1.291", "H -3.579 0.103 -1.085", "H -1.873 2.140 -3.182", "H 0.574 2.166 -3.647", "H -0.400 3.715 -1.965", "H 2.788 -1.220 1.618", "H 2.404 -0.062 -0.587", "H -0.061 -0.029 2.178", "H 1.924 0.608 -2.084", "H -0.533 -3.459 0.952", "H 1.650 -1.249 2.681", "H -0.517 -1.502 2.248", "H -0.837 -2.132 0.211"], "intermediate 2": ["O -0.293 -0.999 -1.056", "Si -0.158 0.668 -0.738", "O 0.283 1.179 0.820", "Ge -2.554 0.723 -0.033", "Ge -0.509 2.266 -2.523", "O 1.668 0.624 -1.146", "F 3.228 -0.725 0.006", "O -0.122 -0.794 2.781", "O 2.583 -1.501 2.575", "O -1.156 -2.665 0.971", "H 0.508 -1.405 -1.425", "H 1.221 1.404 0.926", "H -3.116 2.171 0.142", "H -2.940 0.034 1.315", "H -3.554 0.090 -1.055", "H -1.881 2.056 -3.213", "H 0.558 2.276 -3.651", "H -0.544 3.708 -1.952", "H 2.798 -1.221 1.661", "H 2.510 -0.112 -0.525", "H -0.048 -0.039 2.157", "H 1.882 0.610 -2.091", "H -0.600 -3.457 0.937", "H 1.633 -1.268 2.686", "H -0.528 -1.504 2.233", "H -0.867 -2.119 0.200"], "saddle 4": ["O -0.559 -0.948 -1.028", "Si 0.579 -1.277 0.171", "O 0.993 -2.890 0.354", "Ge 0.962 0.328 1.896", "Ge -1.811 -1.855 1.655", "O 1.758 1.462 -2.040", "F 0.218 0.296 -3.441", "O 0.118 3.003 -0.562", "O 2.019 -0.868 -0.699", "O -2.050 1.330 -0.542", "H -0.204 -0.638 -1.888", "H 0.325 -3.420 0.813", "H 1.300 -0.426 3.207", "H 2.118 1.340 1.657", "H -0.307 1.159 2.193", "H -2.740 -3.030 1.121", "H -1.896 -2.195 3.205", "H -2.887 -0.690 1.624", "H 1.204 2.061 -1.466", "H 0.900 0.858 -2.873", "H 0.445 3.096 0.346", "H -0.692 2.437 -0.485", "H 2.297 -1.503 -1.377", "H 1.991 0.686 -1.462", "H -1.594 0.469 -0.695", "H -2.487 1.215 0.316"]}, "run_times": ["search by a learned potential (OrbMol-v2) plus a model of solvation (26 atoms): 715 s on 32 vCPUs (AMD EPYC).", "convergence of saddles, with the descents to their ends, by B3LYP-D4 in C-PCM water, in PySCF, 6 runs (26 atoms): 171 to 2,813 s each on 8 vCPUs (AMD EPYC, Intel Xeon).", "relaxation of the lowest candidates by B3LYP-D4 in C-PCM water, in PySCF, 6 runs (26 atoms): 60 to 735 s each on 8 vCPUs (AMD EPYC, Intel Xeon).", "vibrations by B3LYP-D4 in C-PCM water, in PySCF, 9 runs (13 to 26 atoms): 135 to 1,244 s each on 16 vCPUs (AMD EPYC, Intel Xeon).", "search by a learned potential (OrbMol-v2) plus a model of solvation, 3 runs (11 to 13 atoms): 26 to 417 s each on 16 vCPUs (AMD EPYC, Intel Xeon).", "relaxation of the lowest candidates by B3LYP-D4 in C-PCM water, in PySCF, 5 runs (3 to 13 atoms): 17 to 197 s each on 4 vCPUs (AMD EPYC).", "vibrations by B3LYP-D4 in C-PCM water, in PySCF, 4 runs (3 to 13 atoms): 7 to 237 s each on 4 vCPUs (AMD EPYC, Intel Xeon).", "search by a learned potential (OrbMol-v2) plus a model of solvation, 2 runs (3 to 5 atoms): 10 to 15 s each on 4 vCPUs (AMD EPYC).", "def2-TZVPD single points in PySCF, in four functionals in SMD water, and in ωB97M-V also in C-PCM and a vacuum, 13 runs (3 to 26 atoms): 18 to 1,121 s each on 4 vCPUs (AMD EPYC, Intel Xeon)."]}